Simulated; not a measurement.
{"formula": "CsAuUSe3", "space_group": "Cmcm", "property": "a calculation that gave no result", "of": {"calculation": "relaxation and ground state"}, "method": {"name": "r²SCAN+rVV10", "program": "dft"}, "structure": {"cell": {"a": 4.228, "b": 16.287, "c": 10.775}, "sites": [["Cs", "4c", 0, 0.2527, 0.25], ["Au", "4c", 0, 0.5419, 0.25], ["U", "4a", 0, 0, 0], ["Se", "4c", 0, 0.9391, 0.25], ["Se", "8f", 0, 0.3829, 0.5401]], "relaxed_in": null, "starting_structure": "a calculated one from the Materials Project"}, "notes_on_the_results": {"notes": ["The electrons settled in another state when the bands were calculated."]}, "run_times": {"relaxation_and_ground_state": ["r²SCAN+rVV10 single point, 2 runs (12 atoms): 48 s (81 k-points, light settings) and 6.7 min (48 k-points, spin-polarised) on 4 vCPUs (AMD EPYC).", "r²SCAN+rVV10 single point, 16 runs (spin-polarised): from 38 s (12 atoms, 81 k-points, light settings) to 12 min (12 atoms, 108 k-points) on 16 vCPUs (AMD EPYC), summing to 55 min.", "r²SCAN+rVV10 relaxation, 5 runs (12 atoms, spin-polarised): from 4.6 min to 14 min (both of those: 81 k-points, 7 steps) on 16 vCPUs (AMD EPYC), summing to 36 min.", "r²SCAN+rVV10 single point with band energies, 5 runs (12 atoms, 108 k-points, bands at 97 k-points, spin-polarised): 92 s to 9.7 min each on 16 vCPUs, summing to 17 min.", "Together these used 29 vCPU-hours."]}}